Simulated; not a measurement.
{"formula": "Na5WO4N", "space_group": "Cmc2_1", "property": "refractive index and optical absorption", "method": {"name": "r²SCAN by independent particles, moved to HSE06's gap, without excitons, local fields, phonons or spin–orbit coupling", "program": "dft", "known_error": "In our tests on 54 crystals with direct gaps over 1.2 eV, it missed the refractive index measured below the gap by 3% on average, while Abbe numbers were about a quarter too high, and absorption near the edge was often only half the measured."}, "notes": ["If p, d or f levels of W form a band edge, spin–orbit coupling mixes them, which can brighten a weak or forbidden transition, though not one that parity forbids, and can shrink the spread between polarisations.", "The onsets share the error of HSE06's gap. In our tests on 35 oxides of early transition metals to which it gave over 4 eV, HSE06's gap was always wider than the measured one, mostly an edge of absorption, by 1.0 eV on average.", "The remaining notes are on the crystal's structure and ground state.", "In a wide-gap oxide of Ti, V, Nb, Ta, Mo or W, the gap in r²SCAN is typically 0 to 15% below the measured edge of absorption, by our tests."], "structure": {"cell": {"a": 9.808, "b": 5.758, "c": 10.557}, "sites": [["Na", "4a", 0, 0.0878, 0], ["Na", "8b", 0.1848, 0.1511, 0.2308], ["Na", "8b", 0.1919, 0.4816, 0.4799], ["W", "4a", 0, 0.2906, 0.7156], ["O", "8b", 0.1354, 0.2221, 0.8459], ["O", "8b", 0.1366, 0.1691, 0.6012], ["N", "4a", 0, 0.4057, 0.1859]], "relaxed_in": "r²SCAN", "starting_structure": "a calculated one from the Materials Project"}, "values": {"refractive_index_at_long_wavelengths": 1.8, "electronic_permittivity": 3.23, "refractive_index_at_589_nm": 1.84, "refractive_index_at_589_nm_by_polarisation": {"along a": 1.81, "along b": 1.89, "along c": 1.81}, "birefringence_at_long_wavelengths": 0.076, "birefringence_at_589_nm": 0.078, "abbe_number": 27, "onset_of_direct_absorption_at_1_per_μm_eV": 4.83, "onset_above_band_gap_eV": 0.16, "onset_of_direct_absorption_at_10_per_μm_eV": 4.99, "direct_absorption_at_589_nm_per_μm": 0, "efficiency_of_an_ideal_solar_cell_0.5_μm_thick_by_direct_absorption_percent": 0.0}, "ground_state": {"method": "r²SCAN", "program": "dft", "energy_above_hull_meV_per_atom": 0, "magnetic_order": "none"}, "notes_on_the_results": {"notes": ["Every transition is moved up by 1.00 eV, which makes the least direct gap 4.76 eV, as in HSE06. The band gap in HSE06 is 4.67 eV, and without phonons nothing is absorbed between the two.", "The transition across r²SCAN's least direct gap, at Γ, is forbidden or nearly so: its Kane energy 2|p|²/m is under 0.01 eV. The first transition at that point whose mean Kane energy is 1 eV or more lies 0.98 eV higher.", "Some polarisation reaches 1 per μm at 4.82 eV, and at 5.00 eV all of them do, a spread of 0.18 eV. By axis, it is first reached at 4.82 eV along a, 5.00 eV along b and 4.84 eV along c.", "Up to 12 eV, the mean ε₂, smoothed, has peaks of 1.3 at 5.1 eV, 4.3 at 6.1 eV, 4.6 at 6.8 eV and 3.9 at 8.3 eV."]}, "run_times": {"this_property": ["HSE06 single point with band energies (22 atoms, 24 k-points, bands at 4 k-points): 49 s on 16 vCPUs (AMD EPYC).", "r²SCAN single point with independent-particle optics, 2 runs (22 atoms, 75 k-points): 61 s (1 k-point for the optics, 48 empty bands) and 13 min (75 empty bands) on 4 vCPUs (AMD EPYC).", "Together these used 69 vCPU-minutes."]}}